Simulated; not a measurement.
{"formula": "Na2MnSb2S6", "space_group": "C2/m", "property": "relaxed structure and formation energy", "method": {"name": "r²SCAN", "program": "dft", "known_error": "On magnetic metals in our tests, it missed measured formation enthalpies by 0.08 eV per atom and volumes by 2% on average. Its competing phases and elements may have used any of our builds. Put on one zero, their energies agreed within 0.13 meV per atom in nine of ten, but about one magnetic run in fifty ended in another state."}, "notes": ["A learned potential took the relaxation's first steps, and DFT finished it. No distortion of lower symmetry was looked for, except any that an order of spins or orbitals brings, so the crystal may be unstable against one.", "The values with spin–orbit coupling rest on a further run, with no atom moved and the spins started along c. All the others leave it out.", "The hull is built from a list of measured and predicted phases of these elements, in the same method. Most of those were relaxed by a learned potential and then loosely by DFT, which in a few left the potential's cell as it was.", "In our tests the cohesive energies of 22 transition metals missed by 0.4 eV per atom on average, and a compound carries its elements' errors in proportion.", "The states at the Fermi level are averaged over about 0.1 eV.", "A label such as S1 counts that element's sites, in the structure's order.", "Our list of phases has no other structure of this formula, so none was compared.", "Without a U, r²SCAN can turn an insulating sulfide or selenide with moments into a metal, as r²SCAN did GaV₄S₈ in our tests, though most such metals had no gap in HSE06 either.", "r²SCAN can give a metal moments that are too large, or that the real one lacks, and can choose the wrong order."], "structure": {"cell": {"a": 6.631, "b": 11.21, "c": 7.107, "beta": 108.21}, "sites": [["Na", "4g", 0, 0.1721, 0], ["Mn", "2c", 0, 0, 0.5], ["Sb", "4h", 0, 0.3294, 0.5], ["S", "4i", 0.2149, 0, 0.2922], ["S", "8j", 0.2314, 0.1617, 0.7168]], "relaxed_in": "r²SCAN", "before_relaxation": {"source": "a calculated one from the Alexandria database", "space_group": "C2/m", "cell": {"a": 6.696, "b": 11.226, "c": 7.153, "beta": 108.64}, "sites": [["Na", "4g", 0, 0.1726, 0], ["Mn", "2c", 0, 0, 0.5], ["Sb", "4h", 0, 0.3313, 0.5], ["S", "4i", 0.2101, 0, 0.2922], ["S", "8j", 0.2212, 0.1515, 0.7101]]}}, "values": {"formation_energy_eV_per_atom": -0.718, "energy_above_hull_meV_per_atom": 83, "cohesive_energy_eV_per_atom": 3.28, "band_gap_eV": 0.0, "states_at_fermi_level_per_eV_per_atom": 0.32, "unenhanced_sommerfeld_coefficient_mJ_per_K2_per_mol_of_atoms": 0.76, "density_g_per_cm3": 3.55, "volume_Å3_per_atom": 22.81, "magnetic_order": "ferromagnetic", "kind_of_order_is_decided_in_this_method": true, "net_moment_μB_per_formula_unit": 3.4, "formation_energy_with_spin_orbit_eV_per_atom": -0.712, "band_gap_with_spin_orbit_eV": 0.0, "states_at_fermi_level_with_spin_orbit_per_eV_per_atom": 0.32, "dimensions_of_bonding": 3, "is_polar": false, "nearest_neighbours_Å": {"Mn–S": 2.35, "Sb–S": 2.6, "Na–S": 2.87}, "neighbours": {"Na": "6 S (2 at 2.87, 2 at 2.89 and 2 at 2.91 Å) [NaS₆ octahedron, angles 74 to 103°]", "Mn": "6 S (2 at 2.35 and 4 at 2.56 Å) [MnS₆ octahedron]", "Sb": "6 S (2 at 2.60, 2 at 2.70 and 2 at 2.77 Å) [SbS₆ octahedron, angles 79 to 98°]", "S1": "1 Mn at 2.35 Å, 2 Sb at 2.77 Å and 2 Na at 2.87 Å", "S2": "1 Mn at 2.56 Å, 2 Sb at 2.60 and 2.70 Å and 2 Na at 2.89 and 2.91 Å"}, "shortest_distances_of_other_pairs_Å": {"Mn–Sb": 3.69, "Na–Na": 3.75, "Sb–Sb": 3.76, "Na–Sb": 3.97}, "lowest_mixture_of_other_formulas": [{"formula": "NaSbS2", "space_group": "C2/c", "share_of_atoms": 0.727, "formation_energy_eV_per_atom": -0.808, "structure_is_from": "the Materials Project"}, {"formula": "MnS2", "space_group": "P-3m1", "share_of_atoms": 0.273, "formation_energy_eV_per_atom": -0.782, "structure_is_by_analogy": true}], "energy_above_that_mixture_meV_per_atom": 83}, "notes_on_the_results": {"notes": ["Through its 6 S, Na shares edges with 3 Na, 2 Mn and 4 Sb, and corners with 2 Mn and 4 Sb. Through its 6 S, Mn shares edges with 4 Na and 6 Sb, and corners with 4 Na. Through its 6 S, Sb shares edges with 4 Na, 3 Mn and 3 Sb, and corners with 4 Na.", "The formation energy is relative to bcc Na, antiferromagnetic δ-Mn (lower in r²SCAN than its usual form), rhombohedral Sb and orthorhombic S₈."]}, "run_times": {"relaxation_and_ground_state": ["The learned potential PET-OMat, first guess at the structure, which DFT may not use (11 atoms): 9 s on 4 vCPUs (AMD EPYC).", "r²SCAN single point (11 atoms, 36 k-points, spin-polarised): 18 s on 4 vCPUs (Intel Xeon).", "r²SCAN single point, 13 runs (spin-polarised): from 10 s (11 atoms, 160 k-points, light settings) to 42 s (22 atoms, 80 k-points, light settings) on 16 vCPUs (Intel Xeon), summing to 4.8 min.", "r²SCAN relaxation (11 atoms, 160 k-points, spin-polarised, 8 steps): 29 s on 16 vCPUs (Intel Xeon).", "r²SCAN single point with band energies (11 atoms, 384 k-points, bands at 272 k-points, spin-polarised): 92 s on 16 vCPUs (Intel Xeon).", "r²SCAN single point with density of states (11 atoms, 84 k-points, 672-point k-mesh for the density of states, spin-polarised): 27 s on 16 vCPUs (Intel Xeon).", "r²SCAN+SOC single point with density of states (11 atoms, 84 k-points, 672-point k-mesh for the density of states): 61 s on 16 vCPUs (Intel Xeon).", "Together these used 2.2 vCPU-hours."]}}